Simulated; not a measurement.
{"formula": "Li2Tm3Ge3", "space_group": "Cmcm", "property": "orbital make-up of the electronic states", "method": {"name": "r²SCAN, with Löwdin's projections of the states", "program": "our DFT code", "known_error": "In our tests on 61 crystals, our DFT code and VASP agreed within 0.05 eV on a centre and 1 point on a share nine times in ten, but another choice of orbitals often changes a share by 10 to 60% of itself, and typically moves a centre by 0.1 eV, or by 0.3 for an early metal's d and 0.7 for a metal's p."}, "notes": ["Our DFT code projects the states on free atoms' orbitals, made orthogonal by Löwdin's method, and our own script averages over energy, so counts and shares are approximate.", "A shell's centre is the mean energy of the middle 80% of its filled states, over all its element's atoms, and its marks are the means around their 10% and 90% points. Its count includes its share of the bonds, so a formally empty shell has one too.", "Energies are from the Fermi level, and states are counted down to −17 eV. A shell may have gaps between its marks, so its centre is a mean and needn't be a level. Weight in a distant band can pull a mark far out, and the centre too.", "Densities of states are of both spins, and are converged to about 5%, except beside narrow peaks and in dips. Those at the Fermi level are averaged over about 0.1 eV, so beside a steep edge they take in its tail.", "The rest of the states lies in shells that aren't named, such as most elements' outer s, or in no orbital, as between the atoms. Most metals' empty p shells aren't projected on, so their neighbours' counts and shares take in part of that weight.", "The d shell of Tm is wide enough to take in part of the neighbours' states, so its weight in the filled states and at the Fermi level can be too high.", "The remaining notes are on the crystal's structure and ground state.", "Tm is calculated as trivalent, with its 4f electrons held in the core, so their moment and levels are left out. Its PAW file is pslibrary's, regenerated with an added f projector that was set by agreement with VASP.", "r²SCAN can give a metal moments that are too large, or that the real one lacks, and can choose the wrong order."], "caution": "The crystal's structure or ground state is in some doubt; see the notes after the results.", "structure": {"cell": {"a": 4.146, "b": 11.105, "c": 13.917}, "sites": [["Li", "8f", 0, 0.2205, 0.0788], ["Tm", "4c", 0, 0.6387, 0.25], ["Tm", "8f", 0, 0.0721, 0.617], ["Ge", "4c", 0, 0.3315, 0.25], ["Ge", "8f", 0, 0.4011, 0.5452]], "relaxed_in": "r²SCAN", "starting_structure": "a calculated one from the Materials Project"}, "values": {"filled_shells": {"Tm 5d": {"electrons_per_atom": 2.0, "centre_eV": -2.31, "lower_mark_eV": -7.3, "upper_mark_eV": -0.6}, "Ge 4s": {"electrons_per_atom": 1.4, "centre_eV": -8.56, "lower_mark_eV": -10.2, "upper_mark_eV": -5.9}, "Ge 4p": {"electrons_per_atom": 3.3, "centre_eV": -2.36, "lower_mark_eV": -4.5, "upper_mark_eV": -1.0}}, "states_at_the_fermi_level_per_eV_per_atom": 0.22, "mean_states_per_eV_per_atom_in_ranges_from_the_fermi_level": {"−1.5 to 0 eV": 0.42, "−0.3 to 0 eV": 0.16, "0 to 0.3 eV": 0.44, "0 to 1.5 eV": 0.43}, "shares_at_the_fermi_level_percent": {"Tm 5d": 58, "Ge 4p": 30, "Ge 4s": 2, "the rest": 10}, "states_at_the_fermi_level_per_eV_per_atom_of_its_element": {"Tm 5d": 0.35, "Ge 4s": 0.01, "Ge 4p": 0.18}}, "ground_state": {"method": "r²SCAN", "program": "our DFT code", "energy_above_hull_meV_per_atom": 86, "magnetic_order_without_4f_moments": "ferromagnetic", "kind_of_order_is_decided_in_this_method": false}, "notes_on_the_results": {"notes": ["Within 1.5 eV of the Fermi level the density of states, per eV and atom and averaged over about 0.1 eV, is highest (0.78) at the lower end of that range. Within 1.5 eV of the Fermi level it is lowest (0.15) at −0.20 eV.", "The remaining notes are on the crystal's structure and ground state.", "The magnetic order is undecided, since a rougher run with opposed spins, which are slight within the atomic spheres, ended near or below parallel spins and wasn't followed up."]}, "run_times": {"this_property": ["Our DFT code, r²SCAN single point with density of states (16 atoms, 243 k-points, 1,445-point k-mesh for the density of states, spin-polarised): 2.5 min on 16 vCPUs (AMD EPYC)."]}}